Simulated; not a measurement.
{"formula": "Ca2LaCo4Ga2", "space_group": "C2/m", "property": "magnetic ground state among collinear orders", "method": {"name": "r²SCAN", "program": "dft", "known_error": "On metals of V to Ni other than oxides and halides in our tests, it told rightly whether a magnet has a net moment or is an antiferromagnet in 82 of 96, made strong magnets' net moments 14% too large on average, and gave moments to 13 of 22 that have no magnetic order. Its competing phases and elements may have used any of our builds. Put on one zero, their energies agreed within 0.13 meV per atom in nine of ten, but about one magnetic run in fifty ended in another state."}, "notes": ["The moments are spins alone, and a site's is that within a sphere whose radius is about 0.4 of its atom's shortest bond.", "A label such as Co1 counts that element's sites, in the structure's order.", "The polarisation is averaged over about 0.1 eV.", "Moments that are too large can reverse the polarisation's sign, as they do in iron.", "r²SCAN puts the magnetic metals Cr, Fe and Co too low in energy beside many of their compounds, so one that has been made can seem unstable, most of all where that element is among its competing phases.", "In our tests r²SCAN made most magnetic metals' net moments too large, a few by over half. A weak moment can be several times too large, and even a large one may not be real."], "caution": "Some of these results are doubtful; see the notes after them.", "structure": {"cell": {"a": 10.516, "b": 4.245, "c": 8.034, "beta": 104.36}, "sites": [["Ca", "4i", 0.3692, 0, 0.6133], ["La", "2a", 0, 0, 0], ["Co", "4i", 0.0787, 0, 0.6378], ["Co", "4i", 0.2373, 0, 0.9201], ["Ga", "4i", 0.333, 0, 0.2284]], "relaxed_in": "r²SCAN", "starting_structure": "a calculated one from the Open Quantum Materials Database"}, "values": {"magnetic_order": "ferromagnetic", "kind_of_order_is_decided_in_this_method": true, "net_moment_μB_per_formula_unit": 4.78, "magnetisation_T": 0.32, "site_moments_μB": {"Ca": -0.08, "La": -0.12, "Co1": 1.52, "Co2": 1.54}, "spin_polarisation_at_fermi_level_percent": 9, "list_of_orders": [{"order": "parallel spins", "energy_meV_per_magnetic_atom": 0}, {"order": "spins opposed in none of the Co1–Co1 pairs at 2.41 Å, none of the Co2–Co2 pairs at 2.46 Å, all of the Co1–Co1 pairs at 5.13 Å and all of the Co2–Co2 pairs at 5.35 Å", "energy_meV_per_magnetic_atom": 9.8}, {"order": "spins opposed in none of the Co1–Co1 pairs at 2.41 Å, half of the Co2–Co2 pairs at 2.46 Å, half of the Co1–Co1 pairs at 5.13 Å and all of the Co2–Co2 pairs at 5.35 Å", "energy_meV_per_magnetic_atom": 64}, {"order": "spins opposed in all of the Co1–Co1 pairs at 2.41 Å, none of the Co2–Co2 pairs at 2.46 Å, none of the Co1–Co1 pairs at 5.13 Å and all of the Co2–Co2 pairs at 5.35 Å", "energy_meV_per_magnetic_atom": 81}]}, "ground_state": {"method": "r²SCAN", "program": "dft", "energy_above_hull_meV_per_atom": 139}, "notes_on_the_results": {"notes": ["By their coarse meshes of k-points, the list's energies can be several meV off.", "This is the lowest state found from 24 collinear starts. The list's distances and energies, per Co, are from rougher runs with fewer k-points, on the structure relaxed from parallel spins. With the two compared states relaxed and with the full k-points, the best other state lies 5.5 meV per Co higher. The list leaves out further states, from +65 up."]}}